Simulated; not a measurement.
{"formula": "Pd5SbSe2", "space_group": "I4/mmm", "property": "relaxed structure and formation energy", "method": {"name": "r²SCAN+rVV10", "program": "dft", "known_error": "On layered crystals in our tests, it missed measured formation enthalpies by 0.08 eV per atom and volumes by 1.9% on average. Its competing phases and elements may have used any of our builds. Put on one zero, their energies agreed within 0.13 meV per atom in nine of ten, but about one magnetic run in fifty ended in another state."}, "notes": ["A learned potential took the relaxation's first steps, and DFT finished it. No distortion of lower symmetry was looked for, except any that an order of spins or orbitals brings, so the crystal may be unstable against one.", "The values with spin–orbit coupling rest on a further run, with no atom moved. All the others leave it out.", "The hull is built from a list of measured and predicted phases of these elements, in the same method. Most of those were relaxed by a learned potential and then loosely by DFT, which in a few left the potential's cell as it was.", "In our tests the cohesive energies of 22 transition metals missed by 0.4 eV per atom on average, and a compound carries its elements' errors in proportion.", "The states at the Fermi level are averaged over about 0.1 eV.", "A label such as Pd1 counts that element's sites, in the structure's order.", "The formation energy is relative to fcc Pd (ferromagnetic in r²SCAN+rVV10, unlike the real metal; the moments lower that metal by about 10 meV per Pd atom), rhombohedral Sb and trigonal Se.", "Our list of phases has no other structure of this formula, so none was compared."], "values": {"formation_energy_eV_per_atom": -0.343, "energy_above_hull_meV_per_atom": 69, "cohesive_energy_eV_per_atom": 4.15, "band_gap_eV": 0.0, "states_at_fermi_level_per_eV_per_atom": 0.55, "unenhanced_sommerfeld_coefficient_mJ_per_K2_per_mol_of_atoms": 1.3, "density_g_per_cm3": 9.19, "volume_Å3_per_atom": 18.34, "magnetic_order": "none", "formation_energy_with_spin_orbit_eV_per_atom": -0.337, "band_gap_with_spin_orbit_eV": 0.0, "states_at_fermi_level_with_spin_orbit_per_eV_per_atom": 0.56, "dimensions_of_bonding": 2, "is_polar": false, "nearest_neighbours_Å": {"Pd–Se": 2.49, "Pd–Pd": 2.8, "Pd–Sb": 2.8}, "neighbours": {"Pd1": "8 Pd at 2.80 Å and 4 Sb at 2.88 Å [cuboctahedron]", "Pd2": "2 Se at 2.49 Å (109° apart), 6 Pd (2 at 2.80 and 4 at 2.88 Å) and 2 Sb at 2.80 Å", "Sb": "12 Pd (8 at 2.80 and 4 at 2.88 Å) [cuboctahedron]", "Se": "4 Pd at 2.49 Å"}, "lowest_mixture_of_other_formulas": [{"formula": "Pd17Se15", "space_group": "Pm-3m", "share_of_atoms": 0.533, "formation_energy_eV_per_atom": -0.371, "structure_is_from": "the Materials Project"}, {"formula": "Pd8Sb3", "space_group": "R-3c", "share_of_atoms": 0.298, "formation_energy_eV_per_atom": -0.463, "structure_is_from": "the Materials Project"}, {"formula": "Pd20Sb7", "space_group": "R-3", "share_of_atoms": 0.169, "formation_energy_eV_per_atom": -0.451, "structure_is_from": "the Materials Project"}], "energy_above_that_mixture_meV_per_atom": 69}, "structure": {"cell": {"a": 4.07, "c": 17.718}, "sites": [["Pd", "2a", 0, 0, 0], ["Pd", "8g", 0, 0.5, 0.1085], ["Sb", "2b", 0, 0, 0.5], ["Se", "4e", 0, 0, 0.1899]], "relaxed_in": "r²SCAN+rVV10", "before_relaxation": {"source": "a calculated one from the Alexandria database", "space_group": "I4/mmm", "cell": {"a": 4.139, "c": 18.397}, "sites": [["Pd", "2a", 0, 0, 0], ["Pd", "8g", 0, 0.5, 0.1059], ["Sb", "2b", 0, 0, 0.5], ["Se", "4e", 0, 0, 0.1829]]}}, "notes_on_the_results": {"notes": ["The strongest bonds, judged by their lengths, form layers, and the shortest contact between those is Se–Se at 3.58 Å.", "No lower state came from starting with parallel spins."]}, "run_times": {"relaxation_and_ground_state": ["The learned potential PET-MAD, first guess at the structure, which DFT may not use (8 atoms): 16 s on 4 vCPUs (AMD EPYC).", "r²SCAN+rVV10 single point, 4 runs (8 atoms): from 7 s (243 k-points, light settings) to 12 s (243 k-points, spin-polarised, light settings) on 4 vCPUs (AMD EPYC), summing to 39 s.", "r²SCAN+rVV10 relaxation, 2 runs (8 atoms): 12 s (243 k-points, 9 steps) and 13 s (576 k-points, 7 steps) on 16 vCPUs (AMD EPYC).", "r²SCAN+rVV10 single point with band energies (8 atoms, 400 k-points, bands at 157 k-points): 8 s on 16 vCPUs (AMD EPYC).", "r²SCAN+rVV10 single point with density of states (8 atoms, 147 k-points, 1,176-point k-mesh for the density of states): 17 s on 4 vCPUs (AMD EPYC).", "r²SCAN+rVV10+SOC single point with density of states (8 atoms, 147 k-points, 1,176-point k-mesh for the density of states): 24 s on 16 vCPUs (AMD EPYC).", "Together these used 20 vCPU-minutes."]}}